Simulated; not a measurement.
{"material": "amorphous SiO₂/largely crystalline HfO₂ with an oxide layer of 75% Dy and 25% Ta", "family": "dipole layers between amorphous silica and largely crystalline hafnia", "design": {"dopant": "Dy", "codopant": "Ta", "share": 25}, "added_cations_1e14_per_cm2": {"Dy": 5.44, "Ta": 1.81}, "method": "Learned potentials made this structure. NEP89 quenched the two films, and PET-MAD relaxed them, and then, with every mass set to 25 u, melted the middle of the stack at 5000 K, held it at 3200 K for 4.5 ps, cooled it to 1400 K in 9 ps and then to 100 K, and relaxed it. r²SCAN in our DFT code at 500 eV (PAW, Γ point, dipole correction) then relaxed it for up to 12 steps, towards 0.12 eV/Å. Atoms tagged 0 stayed where the potentials put them, and those tagged 2 moved as one body. The undoped stacks' and crystalline oxides' values were calculated beforehand in our DFT code, with the same PAW files. A threshold shift is the vacuum step of a blank, which is the same stack with a layer of HfO₂, less this stack's. The learned potential is poor for open 4f shells, so it melted Y in place of Dy, and only the DFT relaxation tells the two apart. There Dy is trivalent, with its 4f electrons held in the core, so their levels are left out of the gap.", "check_against_measurements": "This method missed its check: for six elements, differences between mean shifts were 0.32 V off, where 0.25 was allowed and predicting no change gives 0.44. That supports a large change's direction, and not its size. The other quantities are unchecked. Measured with Dy alone, in other stacks: about −0.25 V from a 1 nm cap, of which an unknown share reached the interface (Van Elshocht et al., Journal of Vacuum Science and Technology B 27, 209, 2009).", "limits": "There is no silicon channel, gate metal or fixed charge, and the layer was put at the interface by hand. The potentials have no explicit long-range electrostatics. PET-MAD's energies favour large dipoles more than r²SCAN's do, so it probably exaggerates differences between layers. The slab's free faces can set its gap. The melt's height is fixed by an assumed volume for each oxide, which the added thickness mostly repeats.", "note": "This is one small glass. Its step scatters from glass to glass by 0.6 to 1.2 V, depending on the layer, so only the mean of many is a prediction. A state's shares are as our DFT code divides it among the atoms, and another division would give other shares.", "caution": "Some of these results are doubtful; see the notes after them.", "zero_of_the_shifts": "The blank only adds HfO₂ to HfO₂, which should shift nothing, yet its vacuum step lies 0.26 ± 0.05 V from that of the stack with no layer, for an unknown cause. So the zero of these shifts is unsure by about that much, and those from the blank were mostly more negative than the measured ones.", "threshold_shift_of_all_cells_V": {"mean": -0.302, "standard_error": 0.072, "cells": 127, "mean_from_the_stack_with_no_layer": -0.039}, "r2SCAN": {"vacuum_step_hafnia_less_silica_eV": -1.925, "slab_gap_eV": 3.82, "highest_filled_state_shares": {"Si": 0.01, "O": 0.95, "Hf": 0.02, "Dy": 0.02, "Ta": 0.0}, "lowest_empty_state_shares": {"Si": 0.0, "O": 0.39, "Hf": 0.33, "Dy": 0.01, "Ta": 0.27}, "threshold_shift_V": 0.529, "largest_force_left_eV_per_angstrom": 0.088, "dopants": {"Dy": {"effective_coordination_number": 5.24, "oxygen_bond_angstrom": 2.275, "share_of_its_oxygens_on_Si": 0.42, "share_of_its_oxygens_on_Hf": 0.69}, "Ta": {"effective_coordination_number": 5.14, "oxygen_bond_angstrom": 1.959, "share_of_its_oxygens_on_Si": 0.08, "share_of_its_oxygens_on_Hf": 0.92}}, "Si_O_Si_bridges": 41, "oxygens_on_one_Si": 14, "O_O_bonds": 0}, "structure_from_the_learned_potentials": {"cell_angstrom": [10.5, 10.5, 29.0], "elements": "Si O O Si O O O O O O O O O O Si O O O O Si O Si O Si O O O Si O O Si O Si Si O O O O O Si O O Si Si Si Si Si O O O O O O Si Si O O O Si Si Si Si O O O O O O Si Si O O O O Hf O O Hf Hf O O Hf O O O O O Hf Hf O O Hf Hf O O Hf O O O O O Hf O O O Hf Hf Hf O O Hf O O O Hf O O O O O O O O Hf O Hf Hf Hf Hf O O O O O O O O Hf Hf Hf Hf O O O Dy O Dy Dy O O O O O Ta Dy O O O O O O O Ta Dy Dy O", "tags": "1001111100110100100000001010110110011001000101000001100100111100111110012212212222211111122211212111212122211212122211221122112121112212122211111111111111111111111111", "positions_angstrom": [[3.539, 6.208, 11.457], [6.033, 1.217, 6.05], [3.886, 8.082, 8.366], [0.73, 6.542, 10.21], [2.128, 1.77, 12.413], [6.798, 6.83, 10.02], [0.203, 0.57, 8.778], [1.939, 5.977, 11.148], [4.447, 2.524, 7.776], [1.002, 2.716, 5.013], [10.348, 1.549, 11.047], [7.84, 2.081, 11.168], [8.086, 0.843, 7.736], [1.36, 7.805, 9.41], [3.244, 1.565, 8.306], [6.092, 9.52, 7.582], [10.029, 7.093, 11.152], [9.304, 9.105, 7.785], [6.905, 5.936, 5.778], [1.547, 9.244, 5.617], [5.449, 5.414, 8.029], [9.769, 4.477, 8.246], [0.288, 3.91, 7.145], [2.596, 6.413, 5.74], [8.759, 10.289, 12.524], [10.462, 9.365, 5.338], [8.611, 10.242, 10.075], [6.982, 0.121, 6.752], [1.678, 8.699, 17.857], [1.892, 9.828, 13.636], [2.14, 1.703, 5.628], [6.652, 4.174, 10.065], [0.633, 4.761, 16.742], [4.805, 9.402, 8.553], [7.857, 9.764, 5.684], [8.998, 3.436, 9.205], [9.87, 8.397, 18.822], [8.753, 5.523, 7.555], [1.642, 5.239, 5.142], [1.226, 2.547, 13.571], [5.622, 3.816, 5.877], [9.032, 7.354, 5.721], [8.516, 5.862, 5.991], [8.885, 0.871, 11.337], [4.952, 2.414, 6.226], [1.059, 0.961, 10.122], [9.152, 8.893, 6.149], [4.192, 6.049, 5.72], [2.104, 0.169, 5.076], [2.278, 7.878, 5.035], [9.487, 4.816, 5.13], [2.407, 1.804, 9.684], [1.664, 10.206, 10.976], [5.515, 5.344, 6.393], [2.284, 7.912, 8.117], [5.33, 9.488, 10.086], [2.138, 6.531, 7.295], [2.01, 1.713, 7.264], [9.21, 0.01, 8.568], [2.44, 0.164, 12.359], [5.906, 5.549, 9.599], [8.085, 3.623, 10.596], [3.814, 0.082, 8.144], [1.738, 9.137, 7.22], [0.206, 5.38, 9.241], [10.411, 1.698, 13.878], [4.439, 5.573, 10.304], [4.026, 10.358, 12.212], [4.801, 9.087, 11.581], [0.465, 4.179, 5.555], [3.65, 2.209, 5.278], [6.146, 8.786, 12.444], [7.205, 10.084, 23.921], [1.957, 3.073, 23.938], [7.949, 8.55, 19.913], [1.957, 10.078, 23.926], [4.4, 6.57, 23.987], [6.004, 10.043, 16.924], [5.829, 3.073, 22.446], [9.644, 3.077, 23.984], [7.204, 3.081, 23.914], [0.584, 10.079, 22.454], [9.646, 6.58, 23.978], [2.361, 2.352, 14.758], [3.007, 6.994, 19.657], [8.435, 3.281, 19.58], [3.641, 2.962, 16.984], [4.911, 3.047, 18.512], [8.846, 7.279, 17.122], [1.957, 6.58, 23.936], [4.4, 3.068, 23.982], [0.586, 3.08, 22.463], [2.034, 5.036, 19.893], [5.182, 8.878, 15.334], [9.969, 4.828, 22.169], [4.642, 8.294, 19.795], [1.993, 8.326, 21.974], [0.748, 10.045, 20.289], [0.674, 6.652, 20.395], [4.83, 8.406, 17.834], [7.241, 8.328, 21.969], [10.459, 10.062, 17.661], [9.968, 8.329, 22.163], [2.045, 5.131, 16.16], [1.996, 4.831, 21.981], [8.499, 8.328, 23.551], [3.249, 1.321, 23.559], [7.551, 1.377, 19.675], [3.656, 6.865, 15.394], [7.243, 4.836, 21.965], [2.342, 1.005, 20.001], [4.4, 10.071, 23.985], [5.978, 6.726, 20.311], [9.646, 10.078, 23.977], [8.496, 1.328, 23.548], [7.24, 1.329, 21.963], [9.14, 0.989, 18.223], [6.111, 4.764, 18.019], [9.968, 1.332, 22.164], [4.713, 1.322, 22.163], [3.114, 9.574, 19.983], [3.823, 5.548, 12.884], [4.718, 4.824, 22.172], [3.249, 8.32, 23.56], [8.546, 10.288, 20.374], [7.169, 4.932, 19.723], [8.496, 4.828, 23.551], [6.93, 8.579, 14.357], [5.83, 10.074, 22.452], [4.024, 1.553, 19.415], [6.315, 1.304, 18.028], [9.876, 5.734, 16.316], [1.993, 1.333, 21.975], [4.716, 8.322, 22.169], [0.699, 4.903, 18.388], [7.206, 6.58, 23.93], [0.429, 3.151, 16.572], [0.587, 6.579, 22.46], [5.835, 6.574, 22.457], [3.252, 4.822, 23.565], [2.395, 5.666, 14.279], [6.007, 9.744, 20.27], [6.085, 3.077, 20.284], [1.42, 1.211, 18.206], [8.033, 8.16, 11.165], [7.377, 8.912, 18.01], [2.874, 8.922, 15.589], [9.838, 5.864, 13.038], [3.807, 0.31, 16.458], [8.758, 4.533, 11.726], [1.096, 0.105, 16.004], [3.808, 7.826, 11.538], [9.676, 8.881, 16.193], [2.443, 1.644, 16.456], [10.213, 10.126, 14.236], [7.383, 10.153, 15.435], [1.196, 3.033, 20.317], [1.054, 6.982, 13.976], [7.221, 7.111, 15.878], [8.263, 6.433, 18.948], [8.392, 7.575, 13.328], [3.719, 4.4, 19.317], [1.465, 8.299, 19.693], [5.255, 6.573, 16.724], [10.307, 2.803, 18.62], [1.03, 4.171, 13.468]]}, "structure_after_r2SCAN": {"cell_angstrom": [10.5, 10.5, 29.0], "elements": "Si O O Si O O O O O O O O O O Si O O O O Si O Si O Si O O O Si O O Si O Si Si O O O O O Si O O Si Si Si Si Si O O O O O O Si Si O O O Si Si Si Si O O O O O O Si Si O O O O Hf O O Hf Hf O O Hf O O O O O Hf Hf O O Hf Hf O O Hf O O O O O Hf O O O Hf Hf Hf O O Hf O O O Hf O O O O O O O O Hf O Hf Hf Hf Hf O O O O O O O O Hf Hf Hf Hf O O O Dy O Dy Dy O O O O O Ta Dy O O O O O O O Ta Dy Dy O", "tags": "1001111100110100100000001010110110011001000101000001100100111100111110012212212222211111122211212111212122211212122211221122112121112212122211111111111111111111111111", "positions_angstrom": [[3.485, 6.096, 11.48], [6.033, 1.217, 6.05], [3.886, 8.082, 8.366], [0.704, 6.538, 10.228], [2.054, 1.588, 12.432], [6.735, 6.813, 10.062], [0.198, 0.577, 8.76], [1.87, 5.922, 11.193], [4.447, 2.524, 7.776], [1.002, 2.716, 5.013], [10.329, 1.505, 11.036], [7.829, 2.07, 11.155], [8.086, 0.843, 7.736], [1.37, 7.774, 9.422], [3.244, 1.565, 8.306], [6.092, 9.52, 7.582], [10.004, 7.09, 11.19], [9.304, 9.105, 7.785], [6.905, 5.936, 5.778], [1.547, 9.244, 5.617], [5.449, 5.414, 8.029], [9.769, 4.477, 8.246], [0.288, 3.91, 7.145], [2.596, 6.413, 5.74], [8.643, 10.212, 12.444], [10.462, 9.365, 5.338], [8.595, 10.226, 10.044], [6.982, 0.121, 6.752], [1.242, 8.284, 17.826], [1.759, 9.59, 13.568], [2.14, 1.703, 5.628], [6.633, 4.156, 10.047], [0.312, 4.363, 16.643], [4.805, 9.402, 8.553], [7.857, 9.764, 5.684], [8.996, 3.429, 9.199], [9.428, 8.03, 18.759], [8.753, 5.523, 7.555], [1.642, 5.239, 5.142], [1.039, 2.29, 13.539], [5.622, 3.816, 5.877], [9.032, 7.354, 5.721], [8.516, 5.862, 5.991], [8.856, 0.843, 11.317], [4.952, 2.414, 6.226], [1.055, 0.928, 10.113], [9.152, 8.893, 6.149], [4.192, 6.049, 5.72], [2.104, 0.169, 5.076], [2.278, 7.878, 5.035], [9.487, 4.816, 5.13], [2.406, 1.772, 9.694], [1.617, 10.115, 10.918], [5.515, 5.344, 6.393], [2.284, 7.912, 8.117], [5.303, 9.432, 10.11], [2.138, 6.531, 7.295], [2.01, 1.713, 7.264], [9.211, 0.011, 8.554], [2.354, -0.02, 12.348], [5.866, 5.528, 9.609], [8.062, 3.603, 10.569], [3.814, 0.082, 8.144], [1.738, 9.137, 7.22], [0.178, 5.384, 9.258], [10.268, 1.363, 13.791], [4.395, 5.486, 10.32], [3.952, 10.214, 12.241], [4.756, 8.973, 11.587], [0.465, 4.179, 5.555], [3.65, 2.209, 5.278], [6.081, 8.637, 12.479], [6.776, 9.694, 23.909], [1.529, 2.683, 23.927], [7.442, 8.14, 19.855], [1.529, 9.687, 23.914], [3.972, 6.18, 23.976], [5.55, 9.716, 16.921], [5.401, 2.683, 22.435], [9.216, 2.687, 23.973], [6.776, 2.69, 23.903], [0.156, 9.688, 22.443], [9.218, 6.19, 23.966], [2.104, 2.067, 14.789], [2.554, 6.601, 19.66], [8.033, 2.913, 19.544], [3.097, 2.527, 17.155], [4.46, 2.655, 18.581], [8.557, 6.882, 17.073], [1.528, 6.19, 23.925], [3.972, 2.678, 23.97], [0.158, 2.689, 22.452], [1.604, 4.652, 19.875], [4.922, 8.416, 15.33], [9.541, 4.438, 22.157], [4.163, 7.917, 19.774], [1.565, 7.935, 21.963], [0.293, 9.646, 20.285], [0.215, 6.264, 20.376], [4.318, 8.072, 17.822], [6.813, 7.937, 21.958], [10.036, 9.684, 17.601], [9.539, 7.939, 22.151], [1.729, 4.686, 16.061], [1.568, 4.44, 21.97], [8.071, 7.938, 23.54], [2.82, 0.93, 23.548], [7.144, 1.006, 19.667], [3.446, 6.399, 15.519], [6.814, 4.445, 21.954], [1.864, 0.642, 19.974], [3.972, 9.68, 23.973], [5.588, 6.37, 20.273], [9.218, 9.688, 23.966], [8.068, 0.938, 23.537], [6.812, 0.938, 21.951], [8.717, 0.596, 18.199], [5.673, 4.356, 18.031], [9.54, 0.941, 22.153], [4.285, 0.931, 22.152], [2.645, 9.195, 19.954], [3.73, 5.403, 12.902], [4.29, 4.434, 22.16], [2.82, 7.93, 23.549], [8.07, 9.866, 20.323], [6.756, 4.549, 19.7], [8.068, 4.438, 23.54], [6.744, 8.319, 14.423], [5.402, 9.684, 22.44], [3.59, 1.172, 19.54], [5.866, 0.94, 18.07], [9.615, 5.409, 16.201], [1.564, 0.943, 21.963], [4.288, 7.932, 22.158], [0.366, 4.511, 18.294], [6.778, 6.189, 23.919], [0.002, 2.774, 16.48], [0.159, 6.188, 22.448], [5.407, 6.184, 22.446], [2.824, 4.431, 23.553], [2.254, 5.346, 14.27], [5.55, 9.332, 20.252], [5.69, 2.692, 20.296], [0.976, 0.809, 18.156], [7.984, 8.18, 11.175], [6.869, 8.438, 17.942], [2.578, 8.432, 15.554], [9.753, 5.82, 13.031], [3.463, -0.095, 16.396], [8.703, 4.529, 11.711], [0.754, -0.331, 15.962], [3.767, 7.71, 11.552], [9.243, 8.545, 16.123], [2.055, 1.202, 16.409], [10.061, 9.728, 14.094], [6.944, 9.928, 15.496], [0.724, 2.638, 20.283], [1.05, 6.844, 14.112], [7.01, 6.712, 15.767], [7.853, 6.015, 18.856], [8.422, 7.613, 13.368], [3.323, 4.005, 19.454], [1.006, 7.914, 19.66], [5.094, 6.284, 16.778], [9.88, 2.432, 18.529], [0.862, 3.922, 13.417]]}, "notes_on_the_results": {"known_limit": "Where our DFT code holds a lanthanide's 4f shell in the core, it uses pslibrary's PAW files with an added f projector. That projector was set by agreement with VASP, so a repeat in VASP isn't wholly independent. "}, "run_times": ["melt and quench of 2 cells with the learned potential PET-MAD, 64 runs (166 atoms): 2,088 to 6,981 s each on 4 vCPUs (AMD EPYC, Intel Xeon).", "r²SCAN relaxation in our DFT code, 127 runs (166 atoms): 126 to 1,321 s each on 16 vCPUs (AMD EPYC, Intel Xeon).", "HSE06 single point in our DFT code, 4 runs (166 atoms): 553 to 970 s each on 16 vCPUs (AMD EPYC, Intel Xeon)."]}